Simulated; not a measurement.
{"formula": "RuAsSe", "space_group": "P2_1/c", "property": "effective masses", "method": {"name": "r²SCAN without spin–orbit coupling or phonons, as the bare bands' conductivity masses, averaged over each edge's carriers at 300 K", "program": "The DFT code and BoltzTraP2 26.3.1", "known_error": "We have no test on the edges of a gap that may lie between d levels, whose masses depend strongly on the functional."}, "notes": ["A carrier's mass is the harmonic mean over directions.", "The distance to the next band is the least at one k-point, among the states within 0.1 eV of the edge.", "Coordinates of k are in the reciprocal axes of the conventional cell."], "caution": "Some of these results are doubtful; see the notes after them.", "structure": {"cell": {"a": 6.104, "b": 6.087, "c": 6.173, "beta": 112.47}, "sites": [["Ru", "4e", 0.225, 0.0022, 0.2064], ["As", "4e", 0.3549, 0.1316, 0.6218], ["Se", "4e", 0.1599, 0.6274, 0.3136]], "relaxed_in": "r²SCAN", "starting_structure": "a calculated one from the Materials Project"}, "values": {"electron_mass_mₑ": 1.6, "electron_masses_by_direction_mₑ": {"at 9° from [101]": 0.81, "at 8° from [10−1]": 2.5, "along b": 3.7}, "electron_density_of_states_mass_mₑ": 2.0, "effective_density_of_conduction_states_at_300_K_per_cm3": 7e+19, "conduction_bottom_at": "Γ", "distance_to_the_next_conduction_band_eV": 0.27, "hole_mass_mₑ": 1.1, "hole_masses_by_direction_mₑ": {"at 11° from a": 0.55, "along b": 1.4, "at 11° from the normal to the ab plane": 3.6}, "hole_density_of_states_mass_mₑ": 1.9, "effective_density_of_valence_states_at_300_K_per_cm3": 6.3e+19, "valence_top_at": "zone-boundary point k = (0.5, 0, 0)", "distance_to_the_next_valence_band_eV": 0.34}, "ground_state": {"method": "r²SCAN", "program": "dft", "energy_above_hull_meV_per_atom": 60, "magnetic_order": "none"}, "notes_on_the_results": {"notes": ["The gap of these bands, 0.72 eV, is well under HSE06's with spin–orbit coupling, 1.23, but HSE06 can overstate the gaps of such compounds, so either may be the nearer.", "The remaining notes are on the crystal's structure and ground state.", "The crystal lies 60 meV per atom above another structure of this formula, one from our own calculations in space group P2_1/c too but with its atoms arranged differently.", "At its size, the gap in r²SCAN is typically 20 to 40% too narrow, by our tests, and can be under half the real one."]}, "run_times": {"this_property": ["r²SCAN single point with band energies, 5 runs (12 atoms, 5×5×5 k-mesh): from 12 s (bands at 75 k-points) to 20 s (bands at 320 k-points) on 16 vCPUs (AMD EPYC), summing to 89 s.", "r²SCAN single point with band energies (12 atoms, 5×5×5 k-mesh, bands at 32 k-points): 16 s on 4 vCPUs (AMD EPYC).", "BoltzTraP2, band interpolation and Boltzmann transport (12 atoms, 6 bands, 624 irreducible k-points): 37 s on 4 vCPUs (AMD EPYC).", "Together these used 27 vCPU-minutes."]}}